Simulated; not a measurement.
{"formula": "Ca5(BO3)3F", "space_group": "Cm", "property": "the band gap in the modified Becke–Johnson potential, a semilocal stand-in for a hybrid", "method": {"name": "the mBJ potential, starting from the crystal as relaxed in r²SCAN", "program": "VASP 6.6.1", "run_in": "mBJ", "in_general": "Tran and Blaha's potential (2009) is made for gaps. It is self-consistent on the ground state's structure and magnetic order, without spin–orbit coupling. In our tests against measured gaps, it erred by 0.2 eV without bias for 29 common s–p semiconductors, where r²SCAN was 0.55 too low. mBJ averaged 0.7 too low for wide-gap insulators, 0.4 for empty d shells and 1.3 for copper(I). Open d shells can be far off. VASP gives the potential and its levels, and our own scripts find the band edges.", "caveats": ["The authors of mBJ fitted its two parameters to the measured band gaps of 23 solids, and this crystal may have been among them."]}, "structure": {"cell": {"a": 8.122, "b": 16.041, "c": 3.534, "beta": 100.77}, "sites": [["Ca", "2a", 0, 0, 0], ["Ca", "4b", 0.112, 0.3824, 0.2933], ["Ca", "4b", 0.235, 0.1783, 0.6357], ["B", "2a", 0.3542, 0, 0.6758], ["B", "4b", 0.4194, 0.304, 0.0495], ["O", "2a", 0.1822, 0, 0.5869], ["O", "4b", 0.0569, 0.1453, 0.06], ["O", "4b", 0.2639, 0.3272, 0.8476], ["O", "4b", 0.4321, 0.2282, 0.2368], ["O", "4b", 0.4413, 0.0742, 0.7212], ["F", "2a", 0.7952, 0, 0.3928]], "relaxed_in": "r²SCAN", "starting_structure": "a measured one from the Crystallography Open Database"}, "values": {"band_gap_in_mBJ_in_eV": 6.88, "excess_of_the_least_direct_gap_over_the_band_gap_in_mBJ_in_eV": 0}, "notes_on_the_results": {"notes": ["Band gap in mBJ, by VASP, on the structure that r²SCAN gave: 6.88 eV, direct, at Γ.", "The potential's strength c, which follows from the cell's mean of |∇ρ|/ρ, is 1.44. Becke and Johnson's own potential has c = 1.", "Band gap in r²SCAN itself, by our DFT code in the ground state: 4.91 eV, direct, at Γ."]}, "run_times": {"this_calculation": ["VASP, mBJ ground state and band-edge search, with its SCF unconverged (18 atoms, 48 k-points): 14 min on 16 vCPUs (AMD EPYC).", "VASP, mBJ ground state and band-edge search (18 atoms, 48 k-points): 4.9 min on 16 vCPUs (AMD EPYC).", "Together these used 4.9 vCPU-hours."]}}